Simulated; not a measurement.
{"formula": "NaRuF5", "space_group": "C2/c", "property": "orbital make-up of the electronic states", "method": {"name": "r²SCAN, with Löwdin's projections of the states", "program": "our DFT code", "known_error": "In our tests on 61 crystals, our DFT code and VASP agreed within 0.05 eV on a centre and 1 point on a share nine times in ten, but another choice of orbitals often changes a share by 10 to 60% of itself, and typically moves a centre by 0.1 eV, or by 0.3 for an early metal's d and 0.7 for a metal's p."}, "notes": ["Our DFT code projects the states on free atoms' orbitals, made orthogonal by Löwdin's method, and our own script averages over energy, so counts and shares are approximate.", "A shell's centre is the mean energy of the middle 80% of its filled states, over all its element's atoms, and its marks are the means around their 10% and 90% points. Its count includes its share of the bonds, so a formally empty shell has one too.", "What a shell has below the lowest energy that is counted, as in the 2s bands of N, O and F, is left out, so its count can be short.", "Energies are from the valence-band top, and states are counted down to −12 eV. A shell may have gaps between its marks, so its centre is a mean and needn't be a level. Weight in a distant band can pull a mark far out, and the centre too.", "The shares of the highest filled and the lowest empty state are means over any states that are degenerate with them. Those within 0.3 eV can differ, since a flatter band nearby can outweigh that state.", "The rest of the states lies in shells that aren't named, such as most elements' outer s, or in no orbital, as between the atoms. Most metals' empty p shells aren't projected on, so their neighbours' counts and shares take in part of that weight.", "The remaining notes are on the crystal's structure and ground state.", "r²SCAN can choose the wrong magnetic order, or give one to a crystal that really has none."], "caution": "The crystal's structure or ground state is in some doubt; see the notes after the results.", "structure": {"cell": {"a": 9.07, "b": 6.608, "c": 7.535, "beta": 114.58}, "sites": [["Na", "4e", 0, 0.469, 0.25], ["Ru", "4a", 0, 0, 0], ["F", "4e", 0, 0.0928, 0.25], ["F", "8f", 0.0182, 0.2886, 0.9693], ["F", "8f", 0.2245, 0.0252, 0.6189]], "relaxed_in": "r²SCAN", "starting_structure": "a calculated one from the Alexandria database"}, "values": {"filled_shells": {"Ru 4d": {"electrons_per_atom": 5.6, "centre_eV": -3.73, "lower_mark_eV": -7.2, "upper_mark_eV": -0.3}, "F 2p": {"electrons_per_atom": 5.6, "centre_eV": -4.5, "lower_mark_eV": -6.8, "upper_mark_eV": -2.7}}, "shares_within_0.3_eV_of_the_valence_band_top_percent": {"Ru 4d": 72, "F 2p": 26, "the rest": 2}, "shares_within_0.3_eV_of_the_conduction_band_bottom_percent": {"Ru 4d": 74, "F 2p": 24, "the rest": 2}, "shares_of_the_highest_filled_state_percent": {"Ru 4d": 72, "F 2p": 26, "the rest": 2}, "shares_of_the_lowest_empty_state_percent": {"Ru 4d": 74, "F 2p": 24, "the rest": 2}}, "ground_state": {"method": "r²SCAN", "program": "our DFT code", "energy_above_hull_meV_per_atom": 5, "magnetic_order": "antiferromagnetic"}, "notes_on_the_results": {"notes": ["The remaining notes are on the crystal's structure and ground state.", "Without a U, the gap in r²SCAN of a compound with moments on an open d shell can be several times too narrow.", "The ground state leaves out spin–orbit coupling, which is strong on Ru, and can change or remove the moments, and with them the order and any gap."]}, "run_times": {"this_property": ["Our DFT code, r²SCAN single point with density of states (14 atoms, 180 k-points, 968-point k-mesh for the density of states, spin-polarised): 2.4 min on 16 vCPUs (Intel Xeon)."]}}